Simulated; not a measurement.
{"title": "The resistivity that dilute C adds to Rh", "method": "Plane-wave PAW DFT in our DFT code, at 570 eV with a Fermi–Dirac smearing of 0.1 eV. In a small cell of 64 sites, r²SCAN relaxed each defect from one or more shaken starts with no symmetry, and the lowest end was searched for lower electronic and magnetic states in each functional but LAK, which is run without spin, and only where r²SCAN finds no moment. A moment that gains under 0.01 eV is dropped. That form, and up to two within 0.2 eV of it, were then relaxed with their symmetry held in a large cell of 216 sites at the crystal's own lattice, which chose between them. The resistivity is that of a lone defect in the infinite metal, to all orders in the large cell's self-consistent potential (on 3×3×3 k-points), and is averaged over its equivalent sites and orientations. One at.% is one defect for each 100 of the crystal's atoms. PBEsol, RPBE and LAK take the same structure, scaled to their own volume of the crystal. It's the cold, dilute limit, with no phonons, clusters or Kondo effect, and with no spin–orbit coupling unless that is named.", "our tests": "In our r²SCAN tests on about ten symmetric defects in six good metals, a denser mesh or a smearing of 0.04 eV changed the resistivity by at most 2%, and a cell of half the size by at most 4% (or 5% for one very weak scatterer). On 28 impurities' places, about twice as many fresh starts of the same kinds found nothing lower by more than about 0.01 eV, but other kinds of start often did. The functionals' spread is no bound on the error. Every guest between the sites also had a separate search, which began with it in a host atom's place. That found a lower form for about one in twelve, all in compounds, and their records give that form or tell of it. About half of all the guests between the sites also had a wider search in VASP, which led to a form lower than ours for about 4% of them, so some of the rest probably have one too. Where H, B, C, N, O, F, P, S, Cl or Ar stands for a host atom, it was also searched from farther off that site. That found a lower form or pair at about one site in five, as their records say. Other guests had that search only in a few roomy hosts. About 600 of the searched sites also had a wider search in VASP, which led to a still lower form or pair at about 4% of them, so some of the rest probably have one too.", "lab check": "This method passed its lab check on elemental metals. The main method differed from the measured residual resistivities of 67 solutes and vacancies, in 12 elemental metals, by 30% on average, where our limit for passing is 35%. The 6 vacancies were off by a factor of 1.6 on average (5 too high), and the 12 solutes in cobalt by a factor of 1.6 on average (11 too low). The worst was a magnetic solute, too low by a factor of 4.9 in r²SCAN, but within a quarter in three other functionals. The main method differed from 6 less certain values, among them Ru's only two, by a factor of 2.3 on average. We found no measurement for Rh, Ir or a compound.", "host": {"formula": "Rh", "structure": "fcc", "space group": "Fm-3m (225)", "a, b and c in r²SCAN, Å": [3.802, 3.802, 3.802]}, "defects": [{"defect": "C between the sites", "the added resistivity in the dilute limit, in µΩ·cm per at.%, as a mean over directions": {"r²SCAN": 1.59, "PBEsol": 1.65, "RPBE": 1.66, "LAK": 1.55}, "the methods' range, as % of their mean": 7, "that resistivity from the small cell, in r²SCAN": {"relaxed": 1.53}, "the relaxed defect, in r²SCAN": {"nearest atoms' distances from it, Å (and those of their sites in the perfect crystal)": ["6 Rh at 2.00 (1.90)"], "largest move of a host atom, Å": 0.1, "swelling of the crystal at a fixed number of sites, Å³, from the stress": 8.6, "Bader charge, e": -0.59}, "search": {"starts": 3, "of which ended in this form": 2, "next lowest ends, in r²SCAN": [{"eV higher, in the small cell": 1.33, "nearest atoms": {"Rh": 4}, "shortest distance, Å": 1.85}]}}, {"defect": "C bound to a vacancy on the Rh site", "the added resistivity in the dilute limit, in µΩ·cm per at.%, as a mean over directions": {"r²SCAN": 4.18, "PBEsol": 4.29, "RPBE": 4.3, "LAK": 4.12}, "the methods' range, as % of their mean": 4, "that resistivity from the small cell, in r²SCAN": {"relaxed": 4.13, "with the host's atoms left on their sites": 3.78}, "the relaxed defect, in r²SCAN": {"nearest atoms' distances from it, Å (and those of their sites in the perfect crystal)": ["4 Rh at 1.96 (1.90)", "1 Rh at 2.01 (1.94)"], "largest move of a host atom, Å": 0.08, "distance from the site's middle, Å": 1.86, "swelling of the crystal at a fixed number of sites, Å³, from the stress": 2.3, "Bader charge, e": -0.52}, "search": {"starts": 4, "of which ended in this form": 4}}], "where it sits": {"about": "Each place's energy over the lowest one's, in eV, with any host atom that it replaces returned to the crystal. Vibrations are left out, and this doesn't say how much dissolves.", "between the sites": {"r²SCAN": 0.0, "PBEsol": 0.0, "RPBE": 0.0}, "bound to a vacancy on the Rh site": {"r²SCAN": 1.32, "PBEsol": 1.56, "RPBE": 1.28}}, "series": ["The resistivity of C between the sites in conductors for wiring", "The resistivity of foreign atoms between the sites of Rh", "The resistivity of C in place of an atom in conductors for wiring", "The resistivity of foreign atoms on the Rh site of Rh"], "structures, in r²SCAN": {"crystal": {"primitive vectors, Å": [[0.0, 1.9011, 1.9011], [1.9011, 0.0, 1.9011], [1.9011, 1.9011, 0.0]], "atoms, Å": ["Rh 0 0 0"], "supercell, in primitive vectors": [[6, 0, 0], [0, 6, 0], [0, 0, 6]]}, "C between the sites": {"place in the crystal, Å": [1.901, 1.901, 1.901], "nearest atoms, from there": ["C 0 0 0", "Rh 0 0 -1.999", "Rh 0 -1.999 0", "Rh 1.999 0 0", "Rh -1.999 0 0", "Rh 0 1.999 0", "Rh 0 0 1.999", "Rh -1.93 -1.93 -1.93", "Rh 1.93 1.93 -1.93", "Rh 1.93 -1.93 1.93", "Rh 1.93 1.93 1.93", "Rh -1.93 -1.93 1.93", "Rh -1.93 1.93 -1.93", "Rh -1.93 1.93 1.93", "Rh 1.93 -1.93 -1.93"]}, "C bound to a vacancy on the Rh site": {"place in the crystal, Å": [0.0, 0.0, 0.0], "nearest atoms, from there": ["C 0 1.859 0", "Rh -1.871 -1.878 0", "Rh 0 -1.878 1.871", "Rh 0 -1.878 -1.871", "Rh 1.871 -1.878 0", "Rh 1.905 -0.035 1.905", "Rh -1.905 -0.035 -1.905", "Rh -1.905 -0.035 1.905", "Rh 1.905 -0.035 -1.905", "Rh 1.964 1.859 0", "Rh 0 1.859 -1.964", "Rh 0 1.859 1.964", "Rh -1.964 1.859 0", "Rh 0 -3.786 0", "Rh 0 -0.024 3.795", "Rh -3.795 -0.024 0", "Rh 3.795 -0.024 0", "Rh 0 -0.024 -3.795", "Rh 0 3.864 0"]}}, "run_times": ["r²SCAN relaxation of the perfect crystal in our DFT code (1 atoms): 4 s on 8 vCPUs (AMD EPYC).", "r²SCAN relaxations from several starts, without symmetry, in our DFT code, 2 runs (64 to 65 atoms): 643 to 958 s each on 16 vCPUs (AMD EPYC).", "r²SCAN search for lower electronic states in our DFT code, 2 runs (64 to 65 atoms): 383 to 850 s each on 16 vCPUs (AMD EPYC).", "PBEsol stresses of the perfect crystal, for its volume, in our DFT code (1 atoms): 6 s on 8 vCPUs (AMD EPYC).", "PBEsol search for lower electronic states in our DFT code, 2 runs (64 to 65 atoms): 149 to 314 s each on 16 vCPUs (AMD EPYC).", "RPBE stresses of the perfect crystal, for its volume, in our DFT code (1 atoms): 6 s on 8 vCPUs (AMD EPYC).", "RPBE search for lower electronic states in our DFT code, 2 runs (64 to 65 atoms): 184 to 296 s each on 16 vCPUs (AMD EPYC).", "r²SCAN relaxation in our DFT code, 2 runs (216 to 217 atoms): 124 to 322 s each on 16 vCPUs (AMD EPYC).", "r²SCAN residual resistivity in our DFT code, 5 runs (64 to 217 atoms): 50 to 439 s each on 16 vCPUs (AMD EPYC).", "PBEsol residual resistivity in our DFT code, 2 runs (216 to 217 atoms): 279 to 348 s each on 16 vCPUs (AMD EPYC).", "RPBE residual resistivity in our DFT code (217 atoms): 270 s on 16 vCPUs (AMD EPYC).", "LAK stresses of the perfect crystal, for its volume, in our DFT code (1 atoms): 7 s on 8 vCPUs (AMD EPYC).", "LAK residual resistivity in our DFT code (217 atoms): 305 s on 16 vCPUs (AMD EPYC).", "r²SCAN single point on the perfect supercell in our DFT code, 2 runs (64 to 216 atoms): 8 to 33 s each on 16 vCPUs (AMD EPYC).", "PBEsol single point on the perfect supercell in our DFT code (216 atoms): 31 s on 16 vCPUs (AMD EPYC).", "RPBE single point on the perfect supercell in our DFT code (216 atoms): 27 s on 16 vCPUs (AMD EPYC).", "r²SCAN stresses of the perfect crystal, for its volume, in our DFT code (1 atoms): 9 s on 8 vCPUs (AMD EPYC).", "RPBE residual resistivity in our DFT code, in which at least one calculation stopped for want of memory: 293 s on 16 vCPUs (AMD EPYC).", "RPBE residual resistivity in our DFT code (216 atoms): 22 s on one H200.", "LAK residual resistivity in our DFT code, in which at least one calculation stopped for want of memory: 299 s on 16 vCPUs (AMD EPYC).", "LAK residual resistivity in our DFT code (216 atoms): 40 s on one H200."]}